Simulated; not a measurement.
{"formula": "SbPS4", "space_group": "P-1", "property": "point defect", "of": {"defect": "Cl on S's site", "site": ["S", "2i", 0.2424, 0.6308, 0.6615]}, "method": {"name": "r²SCAN+rVV10 supercell at one k-point, searched from several starting structures in PBEsol, corrected for its size, and set against HSE06's band edges", "program": "VASP 6.6.1, with our DFT code for the band edges and the permittivity, and pydefect 0.10.1 for the correction", "known_error": "Twenty donors' levels were 0.15 eV from measured ones on average, but the seven deeper than 0.1 eV were 0.4 off and the worst 1.4; formation energies were 0.5 eV off for Schottky and Frenkel pairs, nearly all in halides, and a like calculation of neutral oxygen vacancies was 0.8 eV off."}, "notes": ["The remaining notes are on the crystal's structure and ground state.", "The gap in r²SCAN+rVV10 is typically 20 to 30% too narrow, by our tests."], "caution": "Some of these results are doubtful; see the notes after them.", "values": {"host_band_gap_eV": 2.75, "stable_charges": [1, -1], "transition_levels": [{"charges": "+1/-1", "above_valence_band_eV": 1.43, "below_conduction_band_eV": 1.31}], "formation_energy_with_fermi_level_at_valence_band_top_eV": {"+1": -0.56, "0": 1.2, "-1": 2.31}, "formation_energy_with_fermi_level_in_mid_gap_eV": 0.82, "growth_for_these_energies": {"favours_the_defect": "most", "chemical_potentials_from_elements_at_0_K_eV": {"Cl": -1.28, "S": -0.33}, "in_equilibrium_with": ["solid SbCl₃ from the Materials Project", "solid PS (structure by analogy)"]}, "capture_of_a_carrier": {"charge_before": 0, "captures": "electron", "zero_phonon_line_eV": 1.63, "relaxation_energy_eV": 1.03, "mean_phonon_energy_meV": 33, "huang_rhys_factor": 30.8, "classical_barrier_to_nonradiative_capture_eV": 0.09, "emission_peak_if_radiative_eV": 0.6, "emission_width_at_300_K_eV": 0.58}}, "structure": {"cell": {"a": 6.322, "b": 13.014, "c": 22.477, "alpha": 89.91, "beta": 90.07, "gamma": 93.39}, "sites": [["Sb", "2i", 0.085, 0.4965, 0.3203], ["Sb", "2i", 0.1194, 0.773, 0.0878], ["Sb", "2i", 0.1436, 0.9837, 0.342], ["Sb", "2i", 0.3522, 0.9945, 0.8212], ["Sb", "2i", 0.385, 0.2706, 0.5869], ["Sb", "2i", 0.4142, 0.4834, 0.8418], ["P", "2i", 0.066, 0.4323, 0.1751], ["P", "2i", 0.114, 0.7965, 0.4467], ["P", "2i", 0.1411, 0.023, 0.1287], ["P", "2i", 0.3572, 0.9337, 0.6752], ["P", "2i", 0.3999, 0.2946, 0.9451], ["P", "2i", 0.4267, 0.5197, 0.6295], ["S", "2i", 0.0066, 0.5787, 0.1997], ["S", "2i", 0.0317, 0.76, 0.3612], ["S", "2i", 0.0502, 0.9126, 0.1895], ["S", "2i", 0.1194, 0.9032, 0.8997], ["S", "2i", 0.1548, 0.1983, 0.5022], ["S", "2i", 0.1578, 0.9253, 0.6037], ["S", "2i", 0.189, 0.1911, 0.9845], ["S", "2i", 0.2133, 0.6468, 0.8476], ["S", "2i", 0.2424, 0.6308, 0.6615], ["S", "2i", 0.1953, 0.8671, 0.7469], ["S", "2i", 0.2645, 0.4458, 0.5601], ["S", "2i", 0.2671, 0.4364, 0.943], ["S", "2i", 0.211, 0.3665, 0.2474], ["S", "2i", 0.282, 0.938, 0.4431], ["S", "2i", 0.2838, 0.9471, 0.0599], ["S", "2i", 0.2626, 0.424, 0.1036], ["S", "2i", 0.301, 0.6949, 0.4873], ["S", "2i", 0.2962, 0.4068, 0.3998], ["S", "2i", 0.3539, 0.1345, 0.1595], ["S", "2i", 0.3331, 0.7017, 0.0025], ["S", "2i", 0.3852, 0.1469, 0.348], ["S", "2i", 0.4526, 0.0795, 0.7004], ["S", "2i", 0.4726, 0.2599, 0.8594], ["S", "2i", 0.4906, 0.409, 0.6901]], "relaxed_in": "r²SCAN+rVV10", "starting_structure": "a measured one from the Crystallography Open Database"}, "ground_state": {"method": "r²SCAN+rVV10", "program": "our DFT code", "energy_above_hull_meV_per_atom": 0, "magnetic_order": "none"}, "notes_on_the_results": {"notes": ["Charges from +1 to −1 were calculated, in a supercell of 144 atoms whose images lie 12.6 Å apart. There, at one mean-value k-point, away from Γ, VASP relaxed 13 defect structures with PBEsol, and then, with r²SCAN+rVV10, the best at each charge that the defect held. A relaxation stops, often at its first step in the second functional, once it is predicted to gain under 4 meV more in the first or 8 meV in the second, and that gain is counted. One that runs out of steps may have up to 50 meV left. The size correction (after Kumagai and Oba) uses a static permittivity of 7 to 22 by axis. Of three sites it is on the one that is lowest at a charge of +1, by 0.09 and 0.18 eV in PBEsol. Its other charges were started only there, and on another site its levels may differ. Of the 24 sites that S has, only three were calculated.", "Aligned by the mean electrostatic potential, HSE06's valence-band top lies 0.31 eV below r²SCAN+rVV10's, and its conduction-band bottom 0.25 eV above r²SCAN+rVV10's, whose gap is 2.19 eV with the supercell's settings. These values leave out spin–orbit coupling, which narrows the ground state's gap by 0.04 eV. Unless it is said below, a deep level stays put while those edges move, so its depth changes by that edge's shift.", "The level (+1/−1) takes more than one electron at once (negative U), and there the charge 0 lies 0.32 eV higher.", "At a charge of +1, it has 1 P at 2.08 Å, where S had 1 P at 2.04 Å and 1 Sb at 2.61 Å (of which 1 Sb is now 3.12 Å away), and lies 0.3 Å off the site. At a charge of −1, it has 1 Sb at 2.43 Å, where S had 1 P at 2.04 Å and 1 Sb at 2.61 Å (of which 1 P is now 3.22 Å away), and lies 1.5 Å off the site.", "At a charge of 0 the defect can capture an electron from the conduction-band bottom, which frees 1.63 eV. The atoms then move, by 5.6 amu^½ Å in mass-weighted distance, and give 1.03 eV to phonons, so the emission peaks at 0.60 eV. Of that relaxation, 0.12 eV is the correction for the cell's size, mostly for the ions' polarisation beyond it. The motion and its forces are only those within the cell. By the forces that set off that motion, the phonons' mean energy is 33 meV, and so the Huang–Rhys factor is 31. That makes the band 0.44 eV wide at half its height in the cold, and 0.58 eV at 300 K. The two states' parabolas cross 0.09 eV up, which is the classical barrier to capture without light. Any error in HSE06's gap passes into these energies. This capture is at the level (0/−1), 1.11 eV above the valence-band top and 1.63 eV below the conduction-band bottom. That isn't among the levels above, since the state at a charge of 0 misses being stable by 0.32 eV where it comes nearest. In that state, with one unpaired electron and 75% of the atoms' spin on one P and two S, it has 1 Sb at 2.47 Å, where S had 1 P at 2.04 Å and 1 Sb at 2.61 Å (of which 1 P is now 3.11 Å away), and lies 1.1 Å off the site. Stiff modes rule the phonons' mean energy, so the Huang–Rhys factor is a lower bound. The electron is taken from its band's edge, though by this method it first traps itself in this crystal, by 0.27 eV, which would lower the zero-phonon line by as much. In our tests in GaN, this method's emission peaks were 0.15 to 0.9 eV too low.", "Cl₂ is taken as no richer than at 1000 K and 1 bar, and all else is at 0 K. With the Fermi level less than 0.56 eV above the valence-band top, or less than 0.44 eV below the conduction-band bottom, its energy is below zero, so it would form until it had pushed the Fermi level back.", "Only the nearest neighbours are listed, so longer bonds may be left out. HSE06 often makes so wide a gap too narrow, by a few tenths of an eV or, in the widest, by over 2 eV, so levels may lie further from one edge or both than is given, and one just inside the true gap may be missed. The edges' error also passes into the formation energies of charged states, and of those with a shallow or localised carrier."]}, "run_times": {"this_property": ["Our DFT code, r²SCAN single point, 2 runs (72 atoms): 3 s (6 k-points) and 3 s (24 k-points) on one H100 GPU.", "Our DFT code, r²SCAN single point with band energies, 3 runs (72 atoms, 6 k-points): from 24 s (bands at 14 k-points) to 55 s (bands at 32 k-points) on 16 vCPUs (AMD EPYC), summing to 2.2 min.", "Our DFT code, r²SCAN single point with band energies (72 atoms, 12 k-points, bands at 4 k-points): 4 s on one H100 GPU.", "Our DFT code, HSE06 single point (72 atoms, 4 k-points): 5.5 min on 32 vCPUs (AMD EPYC).", "Our DFT code, r²SCAN DFPT Γ-point phonons, permittivity and Born charges with their ground state (72 atoms, 8 k-points, further k-points of its own for the field's response): 53 min on 16 vCPUs (Intel Xeon).", "pydefect, finite-size charge corrections, 14 runs: 2 to 5 s each on 4 vCPUs, summing to 44 s.", "Its runs, timed or not, include those on the perfect crystal, and any on an element, but not those behind its hull of competing phases."]}}